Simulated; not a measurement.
{"step": "Si• + HCl → Si–Cl + H", "site": "a dangling bond on Si, backed by three C", "place": "0.8 Å into the 4H-SiC from interface 1, the Si face, (0001), of 4H-SiC under SiO₂", "stack": "SiO₂ on the polar faces of 4H-SiC", "series": ["a molecule that passivates one dangling bond and frees an H atom (at H183, a dangling bond on Si, backed by three C) in a stack of SiO₂ on the polar faces of 4H-SiC, by the molecule", "the step X• + HCl → X–Cl + H (X is the site's own atom), at the dangling bonds in a stack of SiO₂ on the polar faces of 4H-SiC"], "model": "The clean cell has 282 atoms and is 11.1 × 11.1 Å in the plane. It repeats 15 Å of 4H-SiC and 11 Å of amorphous SiO₂, with no vacuum. In the plane the 4H-SiC has r²SCAN's lattice constant (a = 3.078 Å). The film is one small, fully bonded network of about 2.2 g/cm³, which stands in for the glass. Interface 1 has 11 Si–O bonds to the film, with one C adatom on three Si. Interface 2 has eight C–Si and three C–O bonds to the film. The cell is one of 48 networks that were annealed by switching bonds under a model of springs, with eight H atoms on chosen sorts of site. The learned potential PET-MAD relaxed the lowest, and r²SCAN chose among eight for a low energy, a clean gap, a small field in the channel and a usual density. The cell was aged until 47 anneals and pushes with PET-MAD proposed nothing that r²SCAN put 0.01 eV lower. r²SCAN then relaxed its atoms and its period. A real interface has many local structures, and this is only one.", "method": "Plane-wave PAW DFT in our DFT code, with waves that fade out about a cutoff of 510 eV and end at 561, the one k-point (¼, ¼, ¼) and 0.01 eV of Gaussian smearing. A model of springs sketched routes for this step, with its possible partners and the sides from which they meet. A learned potential followed those, and proposed 3 routes. The meta-GGA r²SCAN took a single point at each one's top, and relaxed the ends of each, with all atoms free in a fixed lattice. It ran a climbing-image nudged elastic band of five inner images on 2 of them, and the one with about the lowest top is given, with a preference for the named bonds and for low ends. The screened hybrid HSE06 then relaxed that route's ends and band again. The values in the double range-separated hybrid HISS and the long-range corrected hybrid LC-ωPBE are single points on HSE06's structures. The values in r²SCAN+rVV10 and the GGA RPBE are single points on r²SCAN's structures. The periodic images of each stage's fitted dipole are removed by this study's own model of layered dielectrics. Every functional's start, top and end were solved with a search for lower electronic states. This is one step at one site of one model, and another mechanism can be lower. The energies have no vibrations, tunnelling or temperature.", "known_errors": "Against 10 measured activation energies of H₂'s reaction with dangling bonds and of the H's loss, with zero-point terms, HSE06 was 0.35 eV off on average (16% of their size). That missed our marks, but beat predicting no change between like cases. The others' mean misses were: HISS 0.36 eV (17%), r²SCAN 0.39 eV (18%). At the Si and Ge of a channel, its barriers counted from H₂ in the gas were on average 0.33 eV too low (21%), and its energies to free an H atom 0.48 eV too high (18%). Some of the measured barriers count from H₂ dissolved in the oxide, which could move that first error by 0.1 eV (6%) either way. Those are all in Si, SiGe, SiC or SiO₂, and no other material's, passivant's or step's energy was checked. In 162 cases drawn at random, a wider search from another seed found a top over 0.1 eV lower in r²SCAN for 11, by up to 1.05 eV (65% of its barrier). In 124 cases, VASP's r²SCAN barrier on the same structures differed by 0.01 eV on average (0.9%). A site alone was relaxed once from the clean stack's structure, with no search for lower forms. ", "notes": ["In HSE06 and r²SCAN the H that is given off ends bonded to Si178, and not as a free atom.", "In HSE06 the program warned that an end may lie above its minimum, which would make the barrier from it too low.", "In r²SCAN another route's start, with the reactants placed otherwise, lies 0.17 eV under this one's, so the barrier from there is that much higher."], "conventions": "The reaction energy is the end's less the start's. Each is this route's own local minimum, with the reactants or the products side by side, and their lowest form can lie well under it. Atoms keep their numbers in the clean stack, but for added ones and the site's own H, which follow those, and z runs across the layers. Each near atom is given in one periodic image, so a bond may cross the cell's edge. An IAO charge is an atom's charge in our DFT code's intrinsic atomic orbitals.", "bonds_in_HSE06": {"broken": ["Si178–C181", "Cl283–H284"], "formed": ["Si171–Cl283", "Si178–H284"]}, "barrier_eV": {"HSE06": 1.47, "HISS": 1.55, "LC-ωPBE": 1.64, "r²SCAN": 1.36, "r²SCAN+rVV10": 1.34, "RPBE": 1.45}, "reverse_barrier_eV": {"HSE06": 2.42, "HISS": 2.75, "LC-ωPBE": 2.87, "r²SCAN": 2.43, "r²SCAN+rVV10": 2.41, "RPBE": 2.07}, "reaction_energy_eV": {"HSE06": -0.95, "HISS": -1.2, "LC-ωPBE": -1.23, "r²SCAN": -1.07, "r²SCAN+rVV10": -1.06, "RPBE": -0.62}, "eV over the neutral dangling bond alone and HCl in the gas": {"start": {"HSE06": 0.81, "HISS": 0.71, "LC-ωPBE": 0.78, "r²SCAN": 0.59, "r²SCAN+rVV10": 0.27, "RPBE": 1.44}, "top": {"HSE06": 2.27, "HISS": 2.26, "LC-ωPBE": 2.41, "r²SCAN": 1.96, "r²SCAN+rVV10": 1.62, "RPBE": 2.89}, "end": {"HSE06": -0.15, "HISS": -0.49, "LC-ωPBE": -0.46, "r²SCAN": -0.47, "r²SCAN+rVV10": -0.79, "RPBE": 0.82}}, "eV over the neutral passivated site alone and a free H atom": {"start": {"HSE06": -0.89, "HISS": -0.85, "LC-ωPBE": -0.78, "r²SCAN": -1.0, "r²SCAN+rVV10": -1.06, "RPBE": -0.92}, "top": {"HSE06": 0.58, "HISS": 0.7, "LC-ωPBE": 0.86, "r²SCAN": 0.36, "r²SCAN+rVV10": 0.29, "RPBE": 0.53}, "end": {"HSE06": -1.84, "HISS": -2.05, "LC-ωPBE": -2.01, "r²SCAN": -2.07, "r²SCAN+rVV10": -2.12, "RPBE": -1.54}}, "reaction_energy_between_the_separated_parts_eV": {"HSE06": 1.7, "HISS": 1.56, "LC-ωPBE": 1.55, "r²SCAN": 1.59, "r²SCAN+rVV10": 1.33, "RPBE": 2.36}, "agreement_of_the_functionals": {"spread_of_the_barrier": "0.30 eV, or 20% of HSE06's barrier", "all_give_the_reaction_energy_one_sign": true}, "paths": {"HSE06": {"distance_along_it_angstrom": [0.0, 0.45, 2.56, 4.2, 6.37, 7.79, 9.42], "uncorrected_energy_eV": [0.0, 0.05, 1.47, 0.99, 1.1, 1.02, -0.95], "lengths_angstrom": {"Si171–Cl283": [3.46, 3.35, 2.25, 2.06, 2.05, 2.05, 2.05], "Si178–C181": [2.01, 1.99, 1.99, 1.99, 1.99, 2.01, 2.98], "Si178–H284": [3.96, 4.11, 4.43, 5.64, 3.68, 2.48, 1.48], "Cl283–H284": [1.31, 1.31, 1.58, 3.08, 2.61, 2.8, 2.92]}}, "r²SCAN": {"distance_along_it_angstrom": [0.0, 0.93, 2.09, 3.82, 5.07, 7.51, 9.42], "uncorrected_energy_eV": [0.0, 0.04, 0.2, 1.36, 1.03, 0.98, -1.07], "lengths_angstrom": {"Si171–Cl283": [3.45, 3.62, 3.23, 2.28, 2.06, 2.06, 2.06], "Si178–C181": [2.02, 2.03, 2.0, 2.0, 2.0, 2.01, 2.99], "Si178–H284": [3.96, 4.16, 4.21, 4.48, 4.97, 2.89, 1.48], "Cl283–H284": [1.32, 1.28, 1.31, 1.58, 2.64, 2.75, 2.92]}}}, "hydrogen's_vibrations_in_r²SCAN": {"moving_atoms_with_all_others_held": ["H284"], "harmonic_modes_per_cm": {"start": [506, 648, 2298], "top": [159, 336, 545], "end": [769, 806, 2195]}, "note": "The top's unstable mode needs atoms that are held here, so it isn't among these, and the top's zero-point term keeps a mode too many.", "zero_point_energy_to_add_eV": {"barrier": {"H": -0.15, "D": -0.106}, "reverse_barrier": {"H": -0.169, "D": -0.12}, "reaction_energy": {"H": 0.02, "D": 0.014}}}, "rates": {"about": "Estimates as (kT/h) exp(−barrier/kT), with any zero-point term above, and with no entropy or tunnelling. They are for atoms that already lie as at that end, so the supply of a reactant isn't in them. A barrier under 0.15 eV has none, nor has a path with no top between its ends, or an end that is held or that lies over a dip. The isotope ratio is from the harmonic partition functions of the modes above. An error of 0.1 eV is a factor of 18 at 125 °C, and of 6 at 400 °C.", "forward at 125 °C": {"log10_per_second": {"HSE06": -3.8, "HISS": -4.8, "LC-ωPBE": -5.9, "r²SCAN": -2.4, "r²SCAN+rVV10": -2.1, "RPBE": -3.5}, "spread_in_decades": 3.8, "rate_over_that_with_D_for_every_moving_H": 2.5}, "forward at 400 °C": {"log10_per_second": {"HSE06": 3.3, "HISS": 2.7, "LC-ωPBE": 2.0, "r²SCAN": 4.1, "r²SCAN+rVV10": 4.2, "RPBE": 3.4}, "spread_in_decades": 2.2, "rate_over_that_with_D_for_every_moving_H": 1.5}, "reverse at 125 °C": {"log10_per_second": {"HSE06": -15.6, "HISS": -19.8, "LC-ωPBE": -21.3, "r²SCAN": -15.7, "r²SCAN+rVV10": -15.4, "RPBE": -11.1}, "spread_in_decades": 10.2, "rate_over_that_with_D_for_every_moving_H": 2.7}, "reverse at 400 °C": {"log10_per_second": {"HSE06": -3.7, "HISS": -6.2, "LC-ωPBE": -7.1, "r²SCAN": -3.8, "r²SCAN+rVV10": -3.6, "RPBE": -1.1}, "spread_in_decades": 6.0, "rate_over_that_with_D_for_every_moving_H": 1.6}}, "electrons_in_HSE06": {"gap of 4H-SiC, eV": 3.13, "start": {"iao_charges": {"Cl283": -0.18, "H284": 0.25, "Si171": 0.74}, "hirshfeld_spins": {"Si171": 0.55}, "localised orbitals over the valence edge of 4H-SiC": [{"eV": 1.27, "spin": "up", "filling": 1.0, "largest_shares": {"Si171": 0.48}}, {"eV": 3.48, "spin": "down", "filling": 0.0, "largest_shares": {"Si171": 0.34}}]}, "top": {"iao_charges": {"Cl283": -0.13, "H284": 0.02, "Si171": 0.94}, "hirshfeld_spins": {"H284": 0.39, "Si171": 0.2, "Cl283": 0.18}, "localised orbitals over the valence edge of 4H-SiC": [{"eV": 1.17, "spin": "up", "filling": 1.0, "largest_shares": {"H284": 0.38, "Si171": 0.2, "Cl283": 0.17}}, {"eV": 3.47, "spin": "down", "filling": 0.0, "largest_shares": {"Si171": 0.22, "H284": 0.19, "Cl283": 0.08, "C155": 0.04}}]}, "end": {"iao_charges": {"Cl283": -0.21, "H284": -0.1, "Si171": 1.07}, "hirshfeld_spins": {"C181": 0.63}, "localised orbitals over the valence edge of 4H-SiC": [{"eV": 0.32, "spin": "up", "filling": 1.0, "largest_shares": {"C181": 0.52}}, {"eV": 3.28, "spin": "down", "filling": 0.0, "largest_shares": {"C181": 0.37, "Si175": 0.06, "Si176": 0.06}}]}}, "ends_in_HSE06": {"start": [{"atom": "Cl283", "bonds_angstrom": {"H284": 1.313}}, {"atom": "H284", "bonds_angstrom": {"Cl283": 1.313}}, {"atom": "Si171", "bonds_angstrom": {"C156": 1.889, "C153": 1.899, "C155": 1.901}, "bond_angles_degrees": [109.6, 111.9, 113.0]}], "end": [{"atom": "Cl283", "bonds_angstrom": {"Si171": 2.051}}, {"atom": "H284", "bonds_angstrom": {"Si178": 1.479}}, {"atom": "Si171", "bonds_angstrom": {"C156": 1.855, "C153": 1.855, "C155": 1.892, "Cl283": 2.051}, "bond_angles_degrees": [95.1, 106.2, 109.9, 112.7, 112.9, 119.3]}]}, "near_atoms_in_HSE06_angstrom": {"start": {"H284": [-1.01, -1.08, 0.17], "Cl283": [-0.17, -1.51, -0.75], "O247": [-2.11, -0.81, 1.36], "O277": [-1.55, 0.7, -1.93], "O229": [-2.31, 1.64, 0.3], "O264": [2.56, -0.53, -0.43], "Si207": [-2.68, 0.72, 1.56], "O281": [1.71, -2.65, 1.03], "Si220": [3.15, 0.97, -0.31], "Si211": [2.49, -2.14, -0.29], "O225": [0.72, 2.91, -1.86], "Si171": [1.5, -0.24, -3.49], "Si203": [-2.39, -2.23, 2.16], "H182": [-2.43, -2.93, -1.2], "O226": [2.16, -2.89, -1.71], "O241": [3.41, 1.7, -1.74], "C153": [-0.23, -0.77, -4.06], "O244": [-2.36, -3.51, 1.18], "C181": [-2.4, -2.95, -2.29], "Si178": [-0.87, -2.52, -3.52], "C156": [1.94, 1.5, -4.09], "Si168": [2.32, -3.12, -3.34], "C155": [2.86, -1.46, -4.03], "Si174": [3.62, 1.92, -3.36], "C152": [0.62, -3.67, -3.96], "C160": [-2.3, -2.96, -4.59], "Si138": [-0.2, -0.74, -5.97], "Si141": [1.95, 1.49, -5.96], "Si140": [2.82, -1.46, -5.93]}, "top, those over 0.1 Å from the start": {"H284": [0.0, 0.0, 0.0], "Cl283": [0.71, -0.21, -1.4], "O277": [-1.72, 0.65, -1.96], "O264": [2.93, -0.66, -0.09], "O281": [1.64, -2.73, 0.95], "Si220": [3.24, 0.92, -0.23], "Si211": [2.59, -2.23, -0.26], "O241": [3.37, 1.56, -1.74]}, "end, those over 0.1 Å from the start": {"H284": [-0.75, -2.41, -2.1], "Cl283": [0.88, -0.04, -1.6], "O277": [-1.68, 0.61, -1.95], "O264": [2.87, -0.66, -0.07], "O281": [1.6, -2.76, 0.94], "Si220": [3.23, 0.92, -0.24], "Si211": [2.56, -2.23, -0.26], "H182": [-3.08, -3.07, -1.05], "O241": [3.42, 1.58, -1.73], "C153": [-0.21, -0.72, -4.18], "C181": [-3.14, -3.12, -2.13], "Si178": [-0.63, -2.44, -3.57], "C152": [0.69, -3.69, -4.03], "C160": [-2.23, -2.93, -4.37]}}, "other_routes_in_r²SCAN": ["Its top lies 0.00 eV over the given one's."], "run_times": ["r²SCAN relaxation in our DFT code (282 atoms): 48 s on 16 vCPUs (AMD EPYC).", "r²SCAN single point with a search for lower states in our DFT code, 6 runs (281 to 283 atoms): 100 to 482 s each on 16 vCPUs (AMD EPYC, Intel Xeon).", "sketches of the reaction's routes from a model of springs: 2 s on 2 vCPUs (AMD EPYC).", "searches for saddles and their ends with a learned potential, and not DFT (283 atoms): 48 s on one shared H100.", "r²SCAN single point in our DFT code, 3 runs (283 atoms): 64 to 187 s each on 16 vCPUs (AMD EPYC, Intel Xeon).", "r²SCAN relaxation of a reaction's end in our DFT code, 8 runs (281 to 283 atoms): 94 to 789 s each on 16 vCPUs (AMD EPYC, Intel Xeon, Intel Xeon 6975P-C).", "r²SCAN elastic band in our DFT code, 2 runs (283 atoms): 2,829 to 5,865 s each on 16 vCPUs (Intel Xeon 6975P-C).", "HSE06 relaxation in our DFT code (282 atoms): 221 s on 16 vCPUs (AMD EPYC).", "HSE06 single point with a search for lower states in our DFT code, 2 runs (281 to 282 atoms): 29 to 33 s each on one H200.", "HSE06 relaxation of a reaction's end in our DFT code, 3 runs (281 to 283 atoms): 336 to 644 s each on 16 vCPUs (AMD EPYC, Intel Xeon).", "HSE06 elastic band in our DFT code (283 atoms): 13,483 s on 32 vCPUs (Intel Xeon).", "HSE06 single point with a search for lower states in our DFT code, 4 runs (282 to 283 atoms): 32 to 44 s each on one H100.", "HSE06 relaxation of a reaction's end in our DFT code (282 atoms): 15 s on one H100.", "HISS single point with a search for lower states in our DFT code, 4 runs (282 to 283 atoms): 46 to 59 s each on one H100.", "HISS single point with a search for lower states in our DFT code, 2 runs (281 to 282 atoms): 45 to 53 s each on one H200.", "RPBE single point with a search for lower states in our DFT code, 6 runs (281 to 283 atoms): 77 to 309 s each on 16 vCPUs (AMD EPYC, Intel Xeon).", "r²SCAN+rVV10 single point with a search for lower states in our DFT code, 6 runs (281 to 283 atoms): 80 to 447 s each on 16 vCPUs (AMD EPYC, AMD EPYC 9755, Intel Xeon).", "LC-ωPBE single point with a search for lower states in our DFT code, 4 runs (282 to 283 atoms): 70 to 91 s each on one H100.", "LC-ωPBE single point with a search for lower states in our DFT code, 2 runs (281 to 282 atoms): 66 to 68 s each on one H200.", "r²SCAN displacements of hydrogen in our DFT code, 3 runs (283 atoms): 246 to 657 s each on 16 vCPUs (AMD EPYC, Intel Xeon)."]}